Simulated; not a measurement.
{"series": "Permittivity and gap: anatase TiO₂ with n times 1 Pb for Ti and 2 interstitial H, in the lowest arrangement found, stress-free", "what_changes": "the share", "about": "These values are gathered from the members' own records, and the series may have further members that aren't given here. A pair of members is compared in the methods that have both. The methods disagree on it if two put it in opposite orders, each by more than any stated margin, and it's otherwise too close to tell if one is within that margin. Signs are counted likewise. A percentage is null where the mean size is within the margin. Agreement between methods doesn't show that they're right.", "quantities": [{"quantity": "1000 over the mean static permittivity", "methods_and_checks": [{"for": ["n = 0"], "about": "DFT in VASP at 0 K, in small ordered cells, from structures that the learned potential PET-MAD proposed. Each functional has its own relaxations. A ferroelectric cell's permittivity is that of one frozen domain. So a dopant or strain that makes it more polar can lower it here, and yet raise it at room temperature, by bringing the Curie point nearer. No such permittivity has a check against measurements. Of the checks against measurements that bear on such cells, r²SCAN+rVV10 passed 1 and missed 2, as the members' records say."}, {"for": ["n = 1 in 16 formula units, Ti₁₅PbH₂O₃₂", "n = 1 in 8 formula units, Ti₇PbH₂O₁₆"], "about": "DFT in VASP at 0 K, in small ordered cells, from structures that the learned potential PET-MAD proposed. Each functional has its own relaxations. A ferroelectric cell's permittivity is that of one frozen domain. So a dopant or strain that makes it more polar can lower it here, and yet raise it at room temperature, by bringing the Curie point nearer. No such permittivity has a check against measurements. Of the checks against measurements that bear on such cells, r²SCAN+rVV10 passed 1 and missed 3, as the members' records say. It missed the check of changes with doping and alloying. A doped cell is one arrangement in one shape of cell, either of which can decide the sign of a change."}], "members": [{"member": "n = 0", "r²SCAN+rVV10": 21.0, "PBEsol": 19.3, "LDA": 22.4}, {"member": "n = 1 in 16 formula units, Ti₁₅PbH₂O₃₂", "note": "By formal charges, its ions' shifts give a polarisation in µC/cm² of 2.9 in r²SCAN+rVV10, 3 in PBEsol and 2.4 in the LDA.", "r²SCAN+rVV10": 25.9, "PBEsol": 24.5, "LDA": 28.3}, {"member": "n = 1 in 8 formula units, Ti₇PbH₂O₁₆", "note": "By formal charges, its ions' shifts give a polarisation in µC/cm² of 3.5 in r²SCAN+rVV10, 3.3 in PBEsol and 2.3 in the LDA. Its own record lists a doubt.", "r²SCAN+rVV10": 30.1, "PBEsol": 28.6, "LDA": 31.4}], "agreement": {"margin": 0.4, "all methods": {"on_each_member's_sign": {"agree": 3, "disagree": 0}, "on_each_pair's_order": {"agree": 3, "disagree": 0}}, "PBEsol against r²SCAN+rVV10": {"on_each_member's_sign": {"agree": 3, "disagree": 0}, "on_each_pair's_order": {"agree": 3, "disagree": 0}, "mean_difference": -1.53, "mean_absolute_difference_as_percent_of_the_mean_size": 6.0, "mean_absolute_difference_in_changes_between_members_as_percent_of_their_mean_size": 3.3}, "LDA against r²SCAN+rVV10": {"on_each_member's_sign": {"agree": 3, "disagree": 0}, "on_each_pair's_order": {"agree": 3, "disagree": 0}, "mean_difference": 1.7, "mean_absolute_difference_as_percent_of_the_mean_size": 6.6, "mean_absolute_difference_in_changes_between_members_as_percent_of_their_mean_size": 12.1}}}, {"quantity": "the permittivity between fields of ±1 MV/cm along the most polarisable axis", "methods_and_checks": [{"for": ["n = 0"], "about": "DFT in VASP at 0 K, in small ordered cells, from structures that the learned potential PET-MAD proposed. Each functional has its own relaxations. Of the checks against measurements that bear on such cells, r²SCAN+rVV10 passed none and missed 1, as the members' records say."}, {"for": ["n = 1 in 16 formula units, Ti₁₅PbH₂O₃₂", "n = 1 in 8 formula units, Ti₇PbH₂O₁₆"], "about": "DFT in VASP at 0 K, in small ordered cells, from structures that the learned potential PET-MAD proposed. Each functional has its own relaxations. Of the checks against measurements that bear on such cells, r²SCAN+rVV10 passed none and missed 1, as the members' records say. A doped cell is one arrangement in one shape of cell, either of which can decide the sign of a change."}], "members": [{"member": "n = 0", "r²SCAN+rVV10": 57.3, "PBEsol": 62.6, "LDA": 53.1}, {"member": "n = 1 in 16 formula units, Ti₁₅PbH₂O₃₂", "r²SCAN+rVV10": 43.5, "PBEsol": 46.1, "LDA": 39.4}, {"member": "n = 1 in 8 formula units, Ti₇PbH₂O₁₆", "note": "Its own record lists a doubt.", "r²SCAN+rVV10": 35.8, "PBEsol": 37.9, "LDA": 34.5}], "agreement": {"margin": 1.6, "all methods": {"on_each_member's_sign": {"agree": 3, "disagree": 0}, "on_each_pair's_order": {"agree": 3, "disagree": 0}}, "PBEsol against r²SCAN+rVV10": {"on_each_member's_sign": {"agree": 3, "disagree": 0}, "on_each_pair's_order": {"agree": 3, "disagree": 0}, "mean_difference": 3.33, "mean_absolute_difference_as_percent_of_the_mean_size": 7.3, "mean_absolute_difference_in_changes_between_members_as_percent_of_their_mean_size": 14.9}, "LDA against r²SCAN+rVV10": {"on_each_member's_sign": {"agree": 3, "disagree": 0}, "on_each_pair's_order": {"agree": 3, "disagree": 0}, "mean_difference": -3.2, "mean_absolute_difference_as_percent_of_the_mean_size": 7.0, "mean_absolute_difference_in_changes_between_members_as_percent_of_their_mean_size": 13.5}}}, {"quantity": "the gap, in eV", "methods_and_checks": [{"for": ["n = 0"], "about": "DFT in VASP at 0 K, in small ordered cells, from structures that the learned potential PET-MAD proposed. Each functional has its own relaxations, but for the hybrids and any G₀W₀, which are on the r²SCAN+rVV10 structures. Of the checks against measurements that bear on such cells, HSE06 passed 1 and missed none, as the members' records say."}, {"for": ["n = 1 in 16 formula units, Ti₁₅PbH₂O₃₂", "n = 1 in 8 formula units, Ti₇PbH₂O₁₆"], "about": "DFT in VASP at 0 K, in small ordered cells, from structures that the learned potential PET-MAD proposed. Each functional has its own relaxations, but for the hybrids and any G₀W₀, which are on the r²SCAN+rVV10 structures. Of the checks against measurements that bear on such cells, HSE06 passed 1 and missed none, as the members' records say. A doped cell is one arrangement in one shape of cell, either of which can decide the sign of a change."}], "members": [{"member": "n = 0", "r²SCAN+rVV10": 2.55, "PBEsol": 2.14, "LDA": 2.11, "HSE06": 3.69, "dielectric-dependent hybrid": 3.5, "G₀W₀": 3.91}, {"member": "n = 1 in 16 formula units, Ti₁₅PbH₂O₃₂", "r²SCAN+rVV10": 1.77, "PBEsol": 1.47, "LDA": 1.41, "HSE06": 2.67, "dielectric-dependent hybrid": 2.69}, {"member": "n = 1 in 8 formula units, Ti₇PbH₂O₁₆", "note": "Its own record lists a doubt.", "r²SCAN+rVV10": 2.1, "PBEsol": 1.75, "LDA": 1.67, "HSE06": 3.07, "dielectric-dependent hybrid": 3.09}], "agreement": {"margin": 0.02, "all methods": {"on_each_member's_sign": {"agree": 3, "disagree": 0}, "on_each_pair's_order": {"agree": 3, "disagree": 0}}, "PBEsol against r²SCAN+rVV10": {"on_each_member's_sign": {"agree": 3, "disagree": 0}, "on_each_pair's_order": {"agree": 3, "disagree": 0}, "mean_difference": -0.353, "mean_absolute_difference_as_percent_of_the_mean_size": 16.5, "mean_absolute_difference_in_changes_between_members_as_percent_of_their_mean_size": 14.1}, "LDA against r²SCAN+rVV10": {"on_each_member's_sign": {"agree": 3, "disagree": 0}, "on_each_pair's_order": {"agree": 3, "disagree": 0}, "mean_difference": -0.41, "mean_absolute_difference_as_percent_of_the_mean_size": 19.2, "mean_absolute_difference_in_changes_between_members_as_percent_of_their_mean_size": 10.3}, "HSE06 against r²SCAN+rVV10": {"on_each_member's_sign": {"agree": 3, "disagree": 0}, "on_each_pair's_order": {"agree": 3, "disagree": 0}, "mean_difference": 1.0, "mean_absolute_difference_as_percent_of_the_mean_size": 46.9, "mean_absolute_difference_in_changes_between_members_as_percent_of_their_mean_size": 30.8}, "dielectric-dependent hybrid against r²SCAN+rVV10": {"on_each_member's_sign": {"agree": 3, "disagree": 0}, "on_each_pair's_order": {"agree": 3, "disagree": 0}, "mean_difference": 0.953, "mean_absolute_difference_as_percent_of_the_mean_size": 44.5, "mean_absolute_difference_in_changes_between_members_as_percent_of_their_mean_size": 9.0}}}]}